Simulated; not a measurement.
{"formula": "Na6VBr8", "space_group": "Fm-3m", "property": "band gap", "method": {"name": "HSE06, without phonons or spin–orbit coupling", "program": "dft", "known_error": "In our tests on 44 magnetic insulators of 3d metals, HSE06 missed the measured gap, mostly an edge of absorption, by 0.7 eV on average, and was usually too wide."}, "notes": ["The least direct gap is taken within one spin.", "Excitations within a partly filled d shell can absorb light far below this gap.", "The remaining notes are on the crystal's structure and ground state.", "r²SCAN+U+rVV10 can choose the wrong magnetic order, or give one to a crystal that really has none."], "caution": "The crystal's structure or ground state is in some doubt; see the notes after the results.", "structure": {"cell": {"a": 11.692}, "sites": [["Na", "24d", 0, 0.25, 0.25], ["V", "4a", 0, 0, 0], ["Br", "8c", 0.25, 0.25, 0.25], ["Br", "24e", 0.2301, 0, 0]], "relaxed_in": "r²SCAN+U+rVV10 (U = 1 eV on V)", "starting_structure": "a calculated one, made by putting other elements into a structure from the Materials Project or the Crystallography Open Database and relaxing it with the learned potential PET-OMat"}, "values": {"band_gap_eV": 4.13, "gap_type": "indirect", "valence_top_at": "X", "conduction_bottom_at": "Γ", "least_direct_gap_eV": 4.19, "least_direct_gap_at": "X", "sizes_of_the_largest_moments_within_atomic_spheres_μB": {"V": 2.62}}, "ground_state": {"method": "r²SCAN+U+rVV10", "program": "dft", "energy_above_hull_meV_per_atom": 8, "band_gap_eV": 3.16, "magnetic_order": "ferromagnetic", "kind_of_order_is_decided_in_this_method": false}, "notes_on_the_results": {"notes": ["Both edges belong to the majority spin.", "The remaining notes are on the crystal's structure and ground state.", "The magnetic order is undecided, since the lowest states are too close to rank with confidence. The spins lie 8.3 Å or more apart and hardly couple, so they would be paramagnetic at all but the lowest temperatures.", "The gap depends on the order: in r²SCAN+U+rVV10 and on the same k-points, another state, with opposed spins and no net moment, has a gap that is 0.08 eV wider."]}, "run_times": {"this_property": ["HSE06 single point with band energies (15 atoms, 16 k-points, bands at 2 k-points, spin-polarised): 30 s on 16 vCPUs (AMD EPYC)."]}}